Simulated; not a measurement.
{"formula": "PbTiO3", "space_group": "P4mm", "property": "pair of antisites", "of": {"defect": "Pb and Ti on each other's sites", "charge": 0}, "method": {"name": "r²SCAN supercell, relaxed in a fixed cell", "program": "dft", "known_error": "It wasn't checked against measurement; in seven tests a larger cell changed it by up to 0.34 eV, and may change it by more where the two atoms aren't neighbours or leave their sites."}, "notes": ["Two nearby atoms of unlike elements, from among Pb and Ti, were exchanged in a supercell of 80 atoms that repeats every 10.9 Å, and all atoms were relaxed in the fixed cell.", "Only the neutral defect was calculated, though in a crystal with a gap a charged one may cost less.", "The values leave out spin–orbit coupling.", "The remaining notes are on the crystal's structure and ground state.", "The gap in r²SCAN is typically 20 to 30% too narrow, by our tests."], "caution": "The crystal's structure or ground state is in some doubt; see the notes after the results.", "structure": {"cell": {"a": 3.842, "c": 4.486}, "sites": [["Pb", "1a", 0, 0, 0], ["Ti", "1b", 0.5, 0.5, 0.4515], ["O", "1b", 0.5, 0.5, 0.8396], ["O", "2c", 0.5, 0, 0.3486]], "relaxed_in": "r²SCAN", "starting_structure": "a measured one from the Crystallography Open Database"}, "values": {"energy_to_exchange_two_nearby_atoms_eV": 1.8}, "ground_state": {"method": "r²SCAN", "program": "dft", "energy_above_hull_meV_per_atom": 0, "magnetic_order": "none"}, "notes_on_the_results": {"notes": ["The cheapest pair is Pb–Ti (3.67 Å), whose exchange takes 1.80 eV.", "The mean distance to the atoms that were nearest to each site goes from 2.48 to 1.97 Å with Ti on Pb's site and from 1.74 to 2.45 Å with Pb on Ti's site. The distances that shorten by 0.4 Å or more, to under 3.6 Å, are 1 O–Ti from 2.81 to 1.67 Å, 4 O–Ti from 2.48 to 1.97 Å, 2 O–Ti from 4.22 to 3.16 Å, 1 O–Ti from 5.71 to 3.31 Å, 2 O–O from 3.84 to 2.90 Å, 2 O–O from 4.83 to 2.97 Å and 3 more, which may include new bonds. Besides, 1 Ti, 1 Pb and 1 O move by 0.7 to 2.5 Å.", "The crystal's gap in r²SCAN is 2.15 eV, and the swap leaves no level deep in it, and no free electrons or holes.", "A learned potential (PET-OMat) gave DFT its first guess, and found no other low minimum by pushing the atoms around this pair, leaving aside any in which it goes back. A further pair was relaxed only with that potential, which puts Pb–Ti (3.39 Å) higher, though it can misrank them.", "The remaining notes are on the crystal's structure and ground state.", "Its cell's c ends 8% longer than in the measured structure from which it began, which is beyond the usual error."]}, "run_times": {"this_property": ["The learned potential PET-OMat, relaxations of a supercell with an antisite pair (80 atoms, 2 defect positions): 86 s on 16 vCPUs (AMD EPYC).", "r²SCAN relaxation in a fixed cell, 2 runs (80 atoms, 2×2×2 k-mesh): 91 s (5 steps) and 2.2 min (8 steps) on 16 vCPUs (AMD EPYC).", "r²SCAN single point, 3 runs (80 atoms): from 31 s (16 k-points) to 2.0 min (2×2×2 k-mesh, spin-polarised) on 16 vCPUs (AMD EPYC), summing to 3.5 min.", "r²SCAN single point, 2 runs (5 atoms): 2 s (128 k-points) and 3 s (256 k-points) on 4 vCPUs (AMD EPYC).", "Together these used 2.3 vCPU-hours.", "Its runs, timed or not, include those on the perfect crystal."]}}